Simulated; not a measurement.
{"formula": "C14H26Cl8Cu2N4O2", "space_group": "P-1", "property": "Bader charges", "method": {"name": "r²SCAN+rVV10, with Bader's analysis of the density", "program": "our DFT code", "known_error": "In our tests on over 100 crystals, our DFT code's and VASP's mean charges of an element differed by 0.01 e in the median, and by about 0.3 e at most, in perchlorates, where our DFT code's match a calculation with all the electrons."}, "notes": ["Sites are numbered by element in the order of the structure's list, and are given only where an element's atoms differ by 0.05 e or more.", "A Bader charge is not an oxidation state: in a salt it's usually smaller, and in an alloy it also counts how the atoms share the space.", "Our own script averages the atoms' charges, and gives any maximum of the density on a bond between two like atoms of a non-metal or metalloid to those atoms.", "The remaining notes are on the crystal's structure and ground state.", "r²SCAN binds monovalent Cu in oxides too weakly against divalent Cu and the metal, by about 0.1 eV for each Cu atom in our test against measurement. So it makes Cu₂O unstable against CuO and Cu, though the real one is stable. r²SCAN binds monovalent Cu in halides too weakly against divalent Cu and the metal, by 0.3 to 0.5 eV for each Cu atom in our tests against measurement. So it makes the real CuCl, CuBr and CuI unstable, and halides with less Cu too stable.", "Without a U, the gap in r²SCAN+rVV10 of a compound with moments on an open d shell can be several times too narrow.", "r²SCAN+rVV10 can choose the wrong magnetic order, or give one to a crystal that really has none."], "caution": "The crystal's structure or ground state is in some doubt; see the notes after the results.", "values": {"mean_charges_e": {"N": -1.23, "H": 0.29, "Cu": 1.07, "C": 0.22, "O": -1.21, "Cl": -0.68}, "charges_of_unlike_sites_e": {"N1": -1.36, "N2": -1.1, "H1": 0.09, "H2": 0.12, "H3": 0.16, "H4": 0.13, "H5": 0.11, "H6": 0.62, "H7": 0.52, "H8": 0.14, "H9": 0.62, "H10": 0.49, "H11": 0.15, "H12": 0.13, "H13": 0.49, "C1": 0.5, "C2": 0.26, "C3": 0.0, "C4": 0.04, "C5": 0.02, "C6": 0.26, "C7": 0.49, "Cl1": -0.63, "Cl2": -0.7, "Cl3": -0.7, "Cl4": -0.68}, "mean_basin_volumes_Å3": {"N": 11.7, "H": 4.2, "Cu": 11.7, "C": 9.5, "O": 14.7, "Cl": 31.2}}, "structure": {"cell": {"a": 6.233, "b": 9.046, "c": 11.51, "alpha": 72.93, "beta": 88.43, "gamma": 79.61}, "sites": [["N", "2i", 0.1243, 0.2914, 0.0304], ["N", "2i", 0.2546, 0.8566, 0.5734], ["H", "2i", 0.0069, 0.0087, 0.6311], ["H", "2i", 0.0757, 0.6774, 0.5807], ["H", "2i", 0.0877, 0.8426, 1.003], ["H", "2i", 0.1473, 0.4403, 0.2605], ["H", "2i", 0.1697, 0.0998, 0.5127], ["H", "2i", 0.145, 0.7348, 0.319], ["H", "2i", 0.2069, 0.2872, 0.9522], ["H", "2i", 0.2868, 0.8471, 0.8116], ["H", "2i", 0.2845, 0.5914, 0.4167], ["H", "2i", 0.3204, 0.8446, 0.4927], ["H", "2i", 0.3295, 0.4291, 0.0663], ["H", "2i", 0.3349, 0.6146, 0.6546], ["H", "2i", 0.3808, 0.8782, 0.6205], ["Cu", "2i", 0.4512, 0.2443, 0.7041], ["C", "2i", 0.0444, 0.7842, 0.94], ["C", "2i", 0.0832, 0.0015, 0.5462], ["C", "2i", 0.0834, 0.7044, 0.7587], ["C", "2i", 0.0885, 0.3773, 0.2049], ["C", "2i", 0.1528, 0.7829, 0.8344], ["C", "2i", 0.1867, 0.7045, 0.6399], ["C", "2i", 0.1918, 0.3722, 0.0987], ["O", "2i", 0.2711, 0.7058, 0.3762], ["Cl", "2i", 0.1371, 0.1823, 0.791], ["Cl", "2i", 0.2915, 0.3591, 0.5019], ["Cl", "2i", 0.4091, 0.0209, 0.299], ["Cl", "2i", 0.4835, 0.6375, 0.1514]], "relaxed_in": "r²SCAN+rVV10", "starting_structure": "a measured one from the Crystallography Open Database"}, "ground_state": {"method": "r²SCAN+rVV10", "program": "our DFT code", "energy_above_hull_meV_per_atom": 141, "magnetic_order": "antiferromagnetic", "kind_of_order_is_decided_in_this_method": false}, "notes_on_the_results": {"notes": ["The basins leave out 3% of the cell, where the density is under 0.001 electrons per bohr³.", "The remaining notes are on the crystal's structure and ground state.", "Its volume ends 5% smaller than in the measured structure from which it began. The calculation leaves out thermal and zero-point expansion.", "The magnetic order is undecided, since the lowest states are too close to rank with confidence.", "The gap depends on the order: in r²SCAN+rVV10 and on the same k-points, another state, with a net moment of 1.0 μB per formula unit, has a gap that is 0.06 eV narrower."]}, "run_times": {"this_property": ["Our DFT code, r²SCAN+rVV10 single point with Bader charges (56 atoms, 72 k-points, spin-polarised): 2.1 min on 16 vCPUs (AMD EPYC)."]}}